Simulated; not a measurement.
{"formula": "YPdAgAu", "space_group": "F-43m", "property": "plasma frequency and Fermi velocity", "method": {"name": "r²SCAN", "program": "The DFT code and BoltzTraP2 26.3.1", "known_error": "In our tests on 28 metals, its plasma frequencies missed the measured ones by 13% in the median and were mostly too high, most of all in the magnets Fe and FeSn, at 1.7 and 2.6 times the measured."}, "notes": ["BoltzTraP2 interpolated the bands from 104 irreducible k-points. The sums over the Fermi surface are at 300 K, without spin–orbit coupling. The plasma frequency is Drude's, unscreened. All electrons are taken to have one mean free path λ, which isn't calculated. Correlations that make electrons heavier are left out."], "values": {"plasma_frequency_eV": 6.01, "rms_fermi_velocity_1e5_m_per_s": 8.5, "resistivity_times_mean_free_path_1e-16_ohm_m2": 11.7}, "structure": {"cell": {"a": 6.766}, "sites": [["Y", "4a", 0, 0, 0], ["Pd", "4c", 0.25, 0.25, 0.25], ["Ag", "4b", 0.5, 0.5, 0.5], ["Au", "4d", 0.75, 0.75, 0.75]], "relaxed_in": "r²SCAN", "starting_structure": "a calculated one from the Alexandria database"}, "ground_state": {"method": "r²SCAN", "program": "dft", "energy_above_hull_meV_per_atom": 84, "magnetic_order": "none"}, "notes_on_the_results": {"notes": ["On their own k-mesh, these sums have 0.37 states per eV and atom at the Fermi level."]}, "run_times": {"this_property": ["r²SCAN single point with band energies, 3 runs (4 atoms, 8×8×8 k-mesh): from 6 s (bands at 45 k-points) to 18 s (bands at 320 k-points) on 4 vCPUs (AMD EPYC), summing to 33 s.", "BoltzTraP2, band interpolation and Boltzmann transport, 2 runs (4 atoms, 3 bands): 12 s (45 irreducible k-points) and 14 s (104 irreducible k-points) on 4 vCPUs (AMD EPYC).", "Together these used 3.9 vCPU-minutes."]}}